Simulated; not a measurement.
{"conductor": "Ru (hcp)", "grain_boundary": "asymmetric 86° boundary (8 -9 1 5)/(4 -3 -1 -15)", "guest": "O", "series": ["One O atom in each repeat of the asymmetric 86° boundary (8 -9 1 5)/(4 -3 -1 -15) of Ru (hcp)"], "method_of_the_energies": "Plane-wave PAW DFT in our DFT code, at 0 K, without vibrations or spin–orbit coupling. The periodic cell has 234 atoms, and two boundaries about 16 Å apart, which an inversion makes alike. r²SCAN relaxed its atoms (to 0.015 eV/Å, on a coarser mesh, and without the program's test for saddles) and its third vector. The energies are single points on a mesh of 20 k-points in the whole zone, in a single layer along the normal, with a Gaussian smearing of 0.15 eV extrapolated to none, and with the search for lower electronic states on. Those in PBEsol and RPBE are on r²SCAN's structures, scaled evenly to each method's own bulk volume. The plane waves fade out smoothly around 540 eV in r²SCAN, 510 eV in PBEsol and 510 eV in RPBE. The segregation energy is the cost of moving the guest to the boundary from the perfect crystal, so a negative one favours the boundary. In the perfect crystal the guest has the lowest of 3 forms that r²SCAN relaxed, in holes that a learned potential proposed or in an atom's place. That cell is fixed, and has 144 sites and 66 k-points. Any of the host's atoms that are gained or lost count at the bulk's energy. The clean boundary has the same cutoffs and k-points.", "method_of_the_resistance": "Landauer transmission at zero bias between two semi-infinite perfect crystals, from plane-wave PAW DFT in our DFT code, in r²SCAN, PBEsol and LAK (the meta-GGA of Lebeda, Aschebrock and Kümmel), all on one structure. The junction's potential comes from a slab of 350 atoms, with about 15 Å or more of each crystal, k-points that span 38 Å or more, a Gaussian smearing of 0.1 eV and no search for lower electronic states. Each crystal's potential comes from a bulk run of its own. The plane waves fade out smoothly around 540 eV in r²SCAN, 510 eV in PBEsol and 570 eV in LAK. The conductance per area, G, is averaged over the electrons' energies at 300 K, with the atoms at rest, and is summed over 52 inequivalent k-points in r²SCAN, on a fixed mesh of 10×10. With G₁ and G₂ the perfect crystals' ballistic conductances, the specific resistance is 1/G − (1/G₁ + 1/G₂)/2, a formula that takes the arriving electrons' directions to be randomised. 1 fΩ m² is 10⁻¹⁵ Ω m². The junction is one boundary of the periodic cell, cut midway to the next on each side, and not relaxed again. The program's second, refined self-consistent run was left out.", "structure_found_by": "The clean boundary is the lowest that r²SCAN relaxed after a search on learned potentials. The learned potential PET-MAD relaxed one O atom in each of 161 of the boundary's holes, which gave 143 unlike sites that lie within 4 Å of its plane and beside a disturbed atom. This series takes that potential's three lowest, and others spread evenly over its ranks. This one was number 89 from the lowest, and r²SCAN relaxed it, with no annealing. The guests repeat with the cell.", "tests": "For three lone O and C atoms at such boundaries in Ru and Cu, finer meshes at the boundary changed the segregation energy by at most 0.025 eV (2.5%). A finer sum over k-points, with 15 Å of each crystal in place of 11, changed the added resistance by at most 3% of itself. Thicker grains weren't tested with a guest. Without one, grains about 1.7 times as thick changed the resistance by 7% in MoSi2, by 4% in Cu and by under 2% in seven other conductors. On 15 ordered grain boundaries in 11 conductors, 25 Å of each crystal in the slab changed the resistance by at most 0.5%. As a second code, SIESTA with TBtrans repeated 21 of our smaller general boundaries and faults in PBEsol, on the same structures and by the same formula. Of those, 9 had guests, and all were drawn at random. Our DFT code's whole resistance differed from SIESTA's by a median 0.9%, and by at most 19%.", "lab_check": "We found no usable measurement of what a known amount of an impurity adds to a boundary's resistance. On elemental metals' clean boundaries this method missed its lab check, as in earlier studies, since real polycrystals resisted up to several times as much. These energies haven't been compared with measurements.", "geometry": {"chosen": "At random, from the boundaries with unlike planes on the two sides that fit a small periodic cell, are turned by over 15° and lie over 10° from a symmetric one. It stands for a general boundary, but isn't a draw from a real film's.", "lower grain": {"plane": "(8 -9 1 5)", "along_x": "[0 -1 1 -2]"}, "upper grain": {"plane": "(4 -3 -1 -15)", "along_x": "[-2 -5 7 0]"}, "disorientation_deg": 86, "that_smallest_equivalent_rotation's_axis_from_the_boundary's_normal_deg": 52, "largest_strain_of_either_grain_in_the_plane_percent": 0.14, "r²SCAN_lattice_constants_A": [2.704, 2.704, 4.262]}, "doubts": ["Some of these results are doubtful; see the notes after them."], "guests_per_nm2": 0.97, "segregation_energy_eV": {"r²SCAN": -0.84, "PBEsol": -0.81, "RPBE": -0.77}, "resistance": {"r²SCAN": {"specific_resistance_fOhm_m2": 0.874, "conductance_per_fOhm_m2": 0.674, "perfect_crystal's_ballistic_conductance_per_fOhm_m2": {"lower grain": 1.53, "upper grain": 1.76}, "percent_of_channels_reflected": {"lower grain": 56.1, "upper grain": 61.7}, "percent_that_must_reflect_for_want_of_a_channel_at_the_same_wavevector_of_this_cell": {"lower grain": 0.0, "upper grain": 13.0}, "change_in_the_resistance_on_every_other_k_point_percent": 0.5}, "PBEsol": {"specific_resistance_fOhm_m2": 0.874, "conductance_per_fOhm_m2": 0.6726, "perfect_crystal's_ballistic_conductance_per_fOhm_m2": {"lower grain": 1.53, "upper grain": 1.75}, "percent_of_channels_reflected": {"lower grain": 56.0, "upper grain": 61.6}, "percent_that_must_reflect_for_want_of_a_channel_at_the_same_wavevector_of_this_cell": {"lower grain": 0.0, "upper grain": 13.0}, "change_in_the_resistance_on_every_other_k_point_percent": 0.3}, "LAK": {"specific_resistance_fOhm_m2": 0.885, "conductance_per_fOhm_m2": 0.6698, "perfect_crystal's_ballistic_conductance_per_fOhm_m2": {"lower grain": 1.54, "upper grain": 1.77}, "percent_of_channels_reflected": {"lower grain": 56.4, "upper grain": 62.1}, "percent_that_must_reflect_for_want_of_a_channel_at_the_same_wavevector_of_this_cell": {"lower grain": 0.0, "upper grain": 13.0}, "change_in_the_resistance_on_every_other_k_point_percent": 0.6}}, "its_range_across_methods_as_percent_of_their_mean": 1.2, "resistivity_that_one_such_boundary_across_a_line_every_10_nm_would_add_uOhm_cm": {"r²SCAN": 8.74, "PBEsol": 8.74, "LAK": 8.85}, "the_clean_boundary": {"r²SCAN_energy_J_m2": 2.27, "specific_resistance_fOhm_m2": {"r²SCAN": 0.814, "PBEsol": 0.816, "LAK": 0.822}}, "added_resistance": {"fOhm_m2": {"r²SCAN": 0.06, "PBEsol": 0.059, "LAK": 0.063}, "as_percent_of_the_clean": {"r²SCAN": 7.4, "PBEsol": 7.2, "LAK": 7.6}, "agreement": "Every method has the resistance rise.", "fOhm_m2_on_every_other_k_point": {"r²SCAN": 0.058, "PBEsol": 0.056, "LAK": 0.061}}, "the_boundary": {"about": "In r²SCAN, against the perfect crystal with as many atoms. An atom is disturbed if its dozen or so nearest neighbours lie, as a root mean square, over 0.26 Å from their places on either side. Those counts, the distances and the holes are of the host's atoms alone. A guest's neighbours reach to 1.25 times its shortest bond to another element, allowing for the atoms' sizes.", "guests": [{"height_over_the_boundary's_plane_A": 3.2, "neighbours_A": [["Ru", 1.91], ["Ru", 1.92], ["Ru", 1.94], ["Ru", 1.96]], "Voronoi_volume_A3": 10.6, "Bader_charge_e": -0.99}], "the_guest_in_the_bulk": {"sort": "an added atom", "neighbours_A": [["Ru", 1.88], ["Ru", 1.91], ["Ru", 1.91], ["Ru", 1.91]], "Voronoi_volume_A3": 9.9, "Bader_charge_e": -0.98}, "farthest_that_a_host_atom_moved_A": 0.45, "with_the_guests": {"repeat's_area_A2": 103.6, "excess_volume_A3_per_A2": 0.4, "disturbed_atoms_per_nm2": 39.6, "thickness_of_their_layer_A": 8.5, "change_in_pairs_within_3.24_A_per_nm2": {"Ru–Ru": -22.2}, "shortest_distances_A": {"Ru–Ru": {"here": 2.41, "in_the_bulk": 2.64}}, "roomiest_hole's_distance_to_its_atoms_A": {"here": 2.19, "in_the_bulk": 1.89}}, "clean": {"repeat's_area_A2": 103.6, "excess_volume_A3_per_A2": 0.33, "disturbed_atoms_per_nm2": 38.6, "thickness_of_their_layer_A": 6.7, "change_in_pairs_within_3.24_A_per_nm2": {"Ru–Ru": -19.3}, "shortest_distances_A": {"Ru–Ru": {"here": 2.38, "in_the_bulk": 2.64}}, "roomiest_hole's_distance_to_its_atoms_A": {"here": 2.19, "in_the_bulk": 1.89}}}, "structure": {"repeat_in_the_plane_A": [[9.7382, 0.0, 0.0], [0.3638, 10.6345, 0.0]], "lower_crystal": {"fills_the_heights_below_A": -0.13, "vectors_A": [[9.7382, 0.0, 0.0], [0.3638, 10.6345, 0.0], [1.1266, -2.4437, 0.2608]], "atoms_A": [["Ru", 5.617, 1.09, -0.022], ["Ru", 4.123, 0.629, 2.108]]}, "atoms_between_A": [["Ru", 5.617, 1.088, -0.019], ["Ru", 4.485, 9.546, 0.019], ["Ru", 7.106, 9.277, 0.233], ["Ru", 5.614, 7.102, 0.283], ["Ru", 8.232, 6.834, 0.5], ["Ru", 6.733, 4.656, 0.547], ["Ru", 9.358, 4.391, 0.766], ["Ru", 7.858, 2.215, 0.808], ["Ru", 0.748, 1.95, 1.026], ["Ru", 9.349, 10.404, 1.063], ["Ru", 2.24, 10.139, 1.29], ["Ru", 0.742, 7.961, 1.313], ["Ru", 3.366, 7.7, 1.537], ["Ru", 1.873, 5.519, 1.586], ["Ru", 4.498, 5.253, 1.81], ["Ru", 2.999, 3.076, 1.853], ["Ru", 5.614, 2.81, 2.06], ["Ru", 4.126, 0.629, 2.117], ["Ru", 6.736, 0.364, 2.315], ["Ru", 5.617, 8.827, 2.368], ["Ru", 8.234, 8.549, 2.581], ["Ru", 6.751, 6.375, 2.632], ["Ru", 9.365, 6.109, 2.83], ["Ru", 7.879, 3.923, 2.909], ["Ru", 0.765, 3.674, 3.109], ["Ru", 8.99, 1.488, 3.147], ["Ru", 1.89, 1.225, 3.35], ["Ru", 0.757, 9.686, 3.427], ["Ru", 3.38, 9.409, 3.615], ["Ru", 1.864, 7.252, 3.668], ["Ru", 4.5, 6.98, 3.859], ["Ru", 2.989, 4.806, 3.951], ["Ru", 5.611, 4.517, 4.158], ["Ru", 4.096, 2.333, 4.215], ["Ru", 6.709, 2.062, 4.411], ["Ru", 5.566, 10.519, 4.495], ["Ru", 8.205, 10.284, 4.642], ["Ru", 6.738, 8.1, 4.745], ["Ru", 9.374, 7.827, 4.921], ["Ru", 7.883, 5.646, 4.975], ["Ru", 0.776, 5.409, 5.216], ["Ru", 9.017, 3.25, 5.232], ["Ru", 0.383, 0.78, 5.405], ["Ru", 1.881, 2.947, 5.518], ["Ru", 1.913, 8.988, 5.757], ["Ru", 2.976, 0.519, 5.807], ["Ru", 3.022, 6.551, 5.951], ["Ru", 4.525, 8.698, 6.076], ["Ru", 5.592, 6.268, 6.167], ["Ru", 4.146, 4.015, 6.297], ["Ru", 6.785, 3.742, 6.467], ["Ru", 7.878, 1.363, 6.62], ["Ru", 5.251, 1.593, 6.649], ["Ru", 9.334, 9.543, 6.848], ["Ru", 6.726, 9.853, 6.872], ["Ru", 7.871, 7.353, 7.053], ["Ru", 0.853, 7.17, 7.274], ["Ru", 9.045, 4.996, 7.339], ["Ru", 1.918, 4.669, 7.491], ["Ru", 2.916, 2.127, 7.839], ["Ru", 0.353, 1.28, 7.907], ["Ru", 4.063, 5.784, 8.184], ["Ru", 4.024, 10.173, 8.188], ["Ru", 6.665, 5.427, 8.349], ["Ru", 1.432, 9.559, 8.536], ["Ru", 5.687, 8.084, 8.546], ["Ru", 5.225, 3.367, 8.598], ["Ru", 8.109, 3.131, 8.817], ["Ru", 6.768, 1.021, 8.839], ["Ru", 8.185, 9.042, 8.984], ["Ru", 0.907, 3.272, 9.202], ["Ru", 3.148, 7.886, 9.321], ["Ru", 0.465, 7.328, 9.691], ["Ru", 4.528, 1.385, 9.901], ["Ru", 2.017, 0.886, 9.992], ["Ru", 7.738, 6.765, 10.048], ["Ru", 9.147, 0.21, 10.258], ["Ru", 5.04, 6.11, 10.371], ["Ru", 2.405, 5.454, 10.416], ["Ru", 9.497, 5.003, 10.651], ["Ru", 6.828, 4.466, 10.683], ["Ru", 6.85, 10.212, 10.766], ["Ru", 4.272, 9.637, 10.86], ["Ru", 1.66, 9.125, 11.107], ["Ru", 4.282, 3.716, 11.21], ["Ru", 9.061, 2.427, 11.366], ["Ru", 8.793, 8.586, 11.506], ["Ru", 1.759, 3.164, 11.535], ["Ru", 6.149, 7.942, 11.742], ["Ru", 6.03, 1.765, 11.916], ["Ru", 3.494, 7.352, 11.944], ["O", 7.388, 3.117, 11.961], ["Ru", 0.916, 6.741, 12.217], ["Ru", 3.503, 1.306, 12.236], ["Ru", 0.887, 0.712, 12.486], ["Ru", 8.013, 6.141, 12.531], ["Ru", 8.017, 0.166, 12.757], ["Ru", 5.406, 5.523, 12.822], ["Ru", 2.8, 4.969, 12.988], ["Ru", 5.733, 10.163, 13.079], ["Ru", 0.162, 4.355, 13.243], ["Ru", 3.146, 9.596, 13.284], ["Ru", 0.547, 8.994, 13.581], ["Ru", 7.284, 3.857, 13.769], ["Ru", 4.644, 3.172, 13.796], ["Ru", 7.64, 8.388, 13.841], ["Ru", 2.028, 2.571, 14.073], ["Ru", 5.011, 7.773, 14.105], ["Ru", 9.159, 2.01, 14.303], ["Ru", 2.402, 7.192, 14.347], ["Ru", 6.529, 1.397, 14.583], ["Ru", 9.527, 6.6, 14.596], ["Ru", 3.904, 0.805, 14.859], ["Ru", 6.888, 6.06, 14.915], ["Ru", 1.305, 0.219, 15.034], ["Ru", 4.269, 5.416, 15.179], ["Ru", 8.731, 10.244, 15.314], ["Ru", 1.656, 4.832, 15.391]], "upper_crystal": {"fills_the_heights_above_A": 15.516, "vectors_A": [[-9.7382, 0.0, 0.0], [-0.3638, -10.6345, 0.0], [-2.6212, -0.5951, 0.2604]], "atoms_A": [["Ru", 1.653, 4.827, 15.408], ["Ru", 2.029, 2.585, 14.062]]}}, "notes_on_the_results": {"doubts": ["Atoms in the middle between the two boundaries lie up to 0.2 Å from the crystal's sites, so the junction is strained where it meets the perfect crystals, and a longer cell may give other values."]}, "run_times": ["relaxations of the guest in the boundary's holes, on the learned potential PET-MAD (234 atoms): 521 s on 32 vCPUs (Intel Xeon).", "r²SCAN relaxation of the boundary with its guest, in our DFT code (234 atoms): 20 s on one H200.", "r²SCAN single points of the grains' perfect crystals, in our DFT code, 2 runs (2 atoms): 8 to 21 s each on one H200.", "r²SCAN relaxation of the clean boundary, in our DFT code (232 atoms): 12 s on one H200.", "relaxations of the guest in the perfect crystal's holes, on the learned potential PET-MAD (145 atoms): 95 s on 16 vCPUs (Intel Xeon).", "r²SCAN relaxation of the guest in the perfect crystal, in our DFT code, 3 runs (144 to 145 atoms): 184 to 344 s each on 16 vCPUs (AMD EPYC).", "r²SCAN single point of the perfect supercell, in our DFT code (144 atoms): 56 s on 16 vCPUs (AMD EPYC).", "r²SCAN single point of the guest in the perfect crystal, in our DFT code (145 atoms): 90 s on one H200.", "r²SCAN single point of the perfect supercell, in our DFT code (144 atoms): 72 s on one H200.", "PBEsol relaxation of the bulk, in our DFT code (2 atoms): 8 s on 16 vCPUs (AMD EPYC).", "PBEsol single point of the guest in the perfect crystal, in our DFT code (145 atoms): 56 s on one H200.", "PBEsol single point of the perfect supercell, in our DFT code (144 atoms): 40 s on one H200.", "RPBE relaxation of the bulk, in our DFT code (2 atoms): 9 s on 16 vCPUs (AMD EPYC).", "RPBE single point of the guest in the perfect crystal, in our DFT code (145 atoms): 57 s on one H200.", "RPBE single point of the perfect supercell, in our DFT code (144 atoms): 44 s on one H200.", "r²SCAN single point of the bicrystal with its guests, in our DFT code (234 atoms): 190 s on one H200.", "PBEsol single point of the bicrystal with its guests, in our DFT code (234 atoms): 85 s on one H200.", "PBEsol single points of the grains' perfect crystals, in our DFT code (2 atoms): 9 s on one H200.", "RPBE single point of the bicrystal with its guests, in our DFT code (234 atoms): 52 s on one H200.", "RPBE single points of the grains' perfect crystals, in our DFT code (2 atoms): 10 s on one H200.", "r²SCAN single point of the bicrystal, in our DFT code (232 atoms): 176 s on one H200.", "PBEsol single point of the bicrystal, in our DFT code (232 atoms): 81 s on one H200.", "RPBE single point of the bicrystal, in our DFT code (232 atoms): 50 s on one H200.", "r²SCAN transmission in our DFT code, 2 runs (349 to 350 atoms): 325 to 336 s each on one H200.", "PBEsol transmission in our DFT code, 2 runs (349 to 350 atoms): 294 to 302 s each on one H200.", "LAK transmission in our DFT code, 2 runs (349 to 350 atoms): 375 to 415 s each on one H200.", "r²SCAN relaxation of the boundary with its guests taken out again, in our DFT code (232 atoms): 25 s on one H200."]}